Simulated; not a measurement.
{"title": "Diffusion of K through Nb, by vacancies", "series": ["Guests in Nb, on the host's site", "K in elemental metals, on the host's site"], "method": "Plane-wave PAW DFT in our DFT code, in a neutral periodic cell of the ideal crystal, of fixed size, at 0 K, with no zero-point energy or spin–orbit coupling. The learned potential PET-OMat-S 1.0 proposed starting structures, and gives none of the values. r²SCAN relaxed them with quicker settings: a 2×2×2 k-mesh, a smearing of 0.2 eV, coarser grids, larger cores for a host's late metals, and plane waves that fade out around 390 eV. r²SCAN's energies are single points at those structures, on a 5×5×5 mesh (interpolated from a coarser one) with that cutoff at 390 eV and a search for lower electronic and magnetic states, and are extrapolated from a smearing of 0.1 eV to none. PBEsol, RPBE and optB86b-vdW gave single points on the coarse mesh, with spin only where r²SCAN has moments and with those structures stretched to each one's own lattice, and take r²SCAN's correction for the mesh.", "search": "The potential found 3 forms and tried 24 paths between them. r²SCAN then made 4 relaxations, screened the saddles that could matter by single points, and made 2 climbing-image elastic bands, from bent starts. No saddle's vibrations were calculated. The search allows one vacancy, within 5.2 Å of the guest, and at most one host atom on a wrong site, so it leaves out clusters of vacancies. This is diffusion through the perfect lattice, while in a real film grain boundaries are often much faster.", "definitions": "The migration barrier is the highest saddle of the lowest path found on which the guest can travel without end, over the defect's lowest form. The pair has to travel as a whole, so the vacancy must also get round the guest, or leave it and come back. A binding energy is positive where the two attract. The activation energies are the highest saddle over the lone guest on its site, with and without the cost of making the vacancy, and hold at low temperature while few guests are paired. But where a vacancy costs less than the binding energy, most guests on these sites are paired in equilibrium, so the one with equilibrium vacancies counts from the pair, and equals the migration barrier. Clusters aren't allowed for. A guest that prefers another sort of site has to pay that difference too. A removed host atom joins the host. A relaxation volume is by how much the defect would swell a free crystal, and directions are on the conventional cell's three axes.", "known_errors": "Against measurements, the main method's activation energies were 7% off on average (0.23 eV, and at worst 32% too low, for Pt in Pt) for self-diffusion in 9 metals, and 6% off on average (0.22 eV, and at worst 17% too high, for Al in Zr) for 14 solutes in Ni, W, Ti and Zr. Differences between guests in one host were off by 0.28 eV, which is 74% of their mean size, and 10 of the 11 over 0.3 eV had the right sign. That misses our mark for the differences. The barrier wasn't checked apart from the other terms. In tests, a final mesh 1.6 times as dense moved 9 barriers by 0.01 eV on average (0.4% of their size, and 0.03 eV at most), and 21 vacancies' formation energies by 0.03 eV on average (1.4% of their size, and 0.13 eV at most). Cells of twice the size moved 14 barriers by 0.09 eV on average (3.0% of their size, and 0.39 eV at most), and 12 vacancies' formation energies by 0.07 eV on average (2.3% of their size, and 0.29 eV at most). VASP in our DFT code's place moved 7 barriers by 0.01 eV on average (0.3% of their size, and 0.02 eV at most), and 4 vacancies' formation energies by 0.01 eV on average (0.3% of their size, and 0.02 eV at most). The search can miss a lower path or form. Of 53 routes that a test searched again, twice as hard and with other potentials, 4 ended with a saddle or a resting form over 0.1 eV lower, and 2 with one that much higher, by up to 23% of the barrier. Binding energies are less sure in proportion. The denser mesh moved 7 of them by 0.03 eV on average (9% of their size, and 0.06 eV at most), and the larger cells moved 10 by 0.04 eV (10%, and 0.14 eV at most).", "host": {"name": "Nb", "structure": "body-centred cubic", "space_group": "Im-3m (229)", "r²SCAN lattice constants, Å": [3.304, 3.304, 3.304], "r²SCAN bulk modulus, GPa": 175, "supercell": "108 sites, at least 14.02 Å from their images"}, "values": {"migration barrier, eV": {"r²SCAN": 1.49, "PBEsol": 1.43, "RPBE": 1.34, "optB86b-vdW": 1.38}, "vacancy's formation energy, eV": {"r²SCAN": 2.79, "PBEsol": 2.86, "RPBE": 2.61, "optB86b-vdW": 2.8}, "activation energy with equilibrium vacancies, eV": {"r²SCAN": 2.66, "PBEsol": 2.76, "RPBE": 2.49, "optB86b-vdW": 2.7}, "binding energy of the lowest pair, eV": {"r²SCAN": 1.62, "PBEsol": 1.53, "RPBE": 1.47, "optB86b-vdW": 1.48}, "activation energy at a fixed concentration of vacancies, eV": {"r²SCAN": -0.13, "PBEsol": -0.1, "RPBE": -0.12, "optB86b-vdW": -0.1}, "r²SCAN binding energy of a pair 4.67 Å apart, partly with the quicker settings, eV": 0.12, "the path's highest hop that moves the guest": {"in which": "an atom of Nb moves 2.26 Å and the guest moves 1.25 Å", "its top over the lowest pair, eV": {"r²SCAN": 1.49, "PBEsol": 1.43, "RPBE": 1.34, "optB86b-vdW": 1.38}}, "directions": "That barrier is for travel in all three dimensions.", "agreement": "r²SCAN, PBEsol, RPBE and optB86b-vdW put the migration barrier from 1.34 to 1.49 eV, a spread of 10% of r²SCAN's value."}, "rates": {"about": "Each is log₁₀ of a rate in s⁻¹, as ν exp(−E/kT) with that functional's energy. ν is 3.7 THz, the frequency in a sine-shaped well of the limiting hop's r²SCAN height, length and mass. That leaves out the entropy and the number of equivalent hops, which can add two or more decades, and an error of 0.1 eV is 0.75 decades at 400 °C.", "one pair's passages over the highest saddle": {"100 °C": {"r²SCAN": -7.5, "PBEsol": -6.8, "RPBE": -5.6, "optB86b-vdW": -6.1}, "400 °C": {"r²SCAN": 1.4, "PBEsol": 1.8, "RPBE": 2.5, "optB86b-vdW": 2.2}, "800 °C": {"r²SCAN": 5.6, "PBEsol": 5.8, "RPBE": 6.3, "optB86b-vdW": 6.1}}, "one guest atom's, with equilibrium vacancies": {"100 °C": {"r²SCAN": -23.3, "PBEsol": -24.7, "RPBE": -21.0, "optB86b-vdW": -23.9}, "400 °C": {"r²SCAN": -7.3, "PBEsol": -8.1, "RPBE": -6.1, "optB86b-vdW": -7.6}, "800 °C": {"r²SCAN": 0.1, "PBEsol": -0.4, "RPBE": 0.9, "optB86b-vdW": -0.1}}}, "the lowest form, in r²SCAN": {"form": "The guest lies off the sites, 1.41 Å from the nearest. Empty sites: Nb (1.4 Å from the guest), Nb (1.5 Å from the guest).", "guest's nearest atoms' distances, Å": {"Nb": [2.96, 2.96, 2.97, 2.97, 2.97, 2.97, 3.58, 3.58, 3.59, 3.59, 3.59, 3.6]}, "guest's Bader charge, e": 0.5, "guest's Bader volume, Å³": 16.0, "guest's moment, μB": 0.0, "relaxation volume, Å³": 3.0, "atoms around the guest (x y z from it, Å)": "Nb 0.89 0.89 2.68; Nb 0.89 -2.68 -0.89; Nb -0.88 2.69 0.88; Nb -2.68 0.90 -0.90; Nb -0.88 -0.88 -2.69; Nb 2.69 -0.89 0.89; Nb -2.46 0.89 2.45; Nb -2.46 -2.45 -0.89"}, "the highest saddle, in r²SCAN": {"on a hop in which": "an atom of Nb moves 2.26 Å and the guest moves 1.25 Å", "guest's nearest atoms' distances, Å": {"Nb": [2.99, 2.99, 3.04, 3.06, 3.06, 3.08, 3.11, 3.17, 3.25, 3.29, 3.29, 3.45, 3.51, 3.51]}, "guest's Bader charge, e": 0.45, "guest's Bader volume, Å³": 14.8, "guest's moment, μB": 0.0, "relaxation volume, Å³": 4.0, "atoms around the guest (x y z from it, Å)": "Nb -1.64 -1.62 -1.90; Nb -1.64 1.90 1.62; Nb 1.81 -1.73 1.73; Nb 1.85 1.87 1.57; Nb 1.85 -1.57 -1.87; Nb -1.65 1.84 -1.84; Nb -1.35 -1.98 1.99; Nb 1.79 1.85 -1.85; Nb -3.25 0.10 -0.10; Nb 0.11 0.18 3.28; Nb 0.11 -3.28 -0.18; Nb 3.45 0.13 -0.13"}, "path": {"about": "Energies here are r²SCAN's with the quicker settings, over form A, which is the lowest with the final ones. These hops can be repeated without end, and each round advances the guest by 1.65 Å along [1 0 0] on average.", "forms": {"A": {"energy, eV": 0.0, "form": "The guest lies off the sites, 1.41 Å from the nearest. Empty sites: Nb (1.4 Å from the guest), Nb (1.5 Å from the guest)."}, "B": {"energy, eV": 1.5, "form": "The guest is on a site of Nb, 0.2 Å from its centre. Empty site: Nb (4.5 Å from the guest)."}}, "hops": [{"from": "A", "to": "B", "in which": "an atom of Nb moves 2.26 Å and the guest moves 1.25 Å", "top, eV": 1.53}, {"from": "B", "to": "A", "in which": "an atom of Nb moves 2.7 Å and the guest moves 1.38 Å", "top, eV": 1.51}]}, "run_times": ["r²SCAN relaxation of the perfect supercell, in our DFT code (108 atoms): 98 s on 16 vCPUs (AMD EPYC).", "r²SCAN single points at the full cutoff, on the fine mesh with a search for lower electronic states, and on the coarse mesh, in our DFT code, 2 runs (107 to 108 atoms): 810 to 901 s each on 16 vCPUs (AMD EPYC).", "single points in PBEsol, RPBE, optB86b-vdW, in our DFT code, 2 runs (107 to 108 atoms): 170 to 197 s each on 8 vCPUs (AMD EPYC).", "relaxations of a reference crystal or molecule in each functional, in our DFT code, 4 runs (1 to 2 atoms): 5 to 15 s each on 8 vCPUs (AMD EPYC).", "a search for forms and paths with the learned potential PET-OMat-S 1.0, which only proposes structures (107 atoms): 176 s on 8 vCPUs (Intel Xeon).", "a stretch of the search for the lowest path, which is many r²SCAN relaxations and elastic bands, in our DFT code (107 atoms): 64 s on one H100.", "r²SCAN single points at the full cutoff, on the fine mesh with a search for lower electronic states, and on the coarse mesh, in our DFT code, 3 runs (107 to 108 atoms): 35 to 50 s each on one H100.", "single points in PBEsol, RPBE, optB86b-vdW, in our DFT code, 2 runs (107 to 108 atoms): 16 to 20 s each on one H100.", "a search for single sites' forms with the learned potential PET-OMat-S 1.0, which only proposes structures, 2 runs (107 to 108 atoms): 42 to 119 s each on 4 vCPUs (AMD EPYC, Intel Xeon).", "r²SCAN relaxations of one site, in our DFT code, 2 runs (107 to 108 atoms): 88 to 240 s each on 8 vCPUs (AMD EPYC, AMD EPYC 9755)."]}